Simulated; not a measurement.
{"formula": "AuScSnSeS2", "space_group": "Cmcm", "property": "electric field gradients and quadrupole couplings", "method": {"name": "r²SCAN", "program": "dft", "known_error": "These runs use's own PAW data, which differ from the ground state's."}, "notes": ["The gradients are for atoms at rest. Vzz is the tensor's principal value of largest size. A coupling is the size of eQVzz/h, for the isotope's tabulated quadrupole moment Q (Stone, IAEA, INDC(NDS)-0833, 2021).", "Spin–orbit coupling is left out, which can move the gradients at and beside Au and Sn. In our tests it moved some heavy elements' by next to nothing, and Bi's in Bi₂Se₃ by over half."], "caution": "The crystal's structure or ground state is in some doubt; see the notes after the results.", "structure": {"cell": {"a": 3.881, "b": 14.082, "c": 10.241}, "sites": [["Au", "4c", 0, 0.3474, 0.25], ["Sc", "4a", 0, 0, 0], ["Sn", "4c", 0, 0.6922, 0.25], ["Se", "4c", 0, 0.0521, 0.25], ["S", "8f", 0, 0.3757, 0.0234]], "relaxed_in": "r²SCAN", "starting_structure": "a calculated one from the Open Quantum Materials Database"}, "values": {"sites": {"Au": {"Vzz_1e21_V_per_m2": -41.1, "asymmetry": 0.04, "Vzz_axis": "along c (towards a neighbouring S)", "isotope": "197Au", "quadrupole_coupling_size_MHz": 543, "highest_NQR_line_MHz": 272}, "Sc": {"Vzz_1e21_V_per_m2": 1.96, "asymmetry": 0.21, "isotope": "45Sc", "quadrupole_coupling_size_MHz": 10.5, "highest_NQR_line_MHz": 2.23}, "Sn": {"Vzz_1e21_V_per_m2": 18.9, "asymmetry": 0.4}, "Se": {"Vzz_1e21_V_per_m2": -13.0, "asymmetry": 0.11}, "S": {"Vzz_1e21_V_per_m2": 10.4, "asymmetry": 0.22, "isotope": "33S", "quadrupole_coupling_size_MHz": 17.4, "highest_NQR_line_MHz": 8.78}}}, "ground_state": {"method": "r²SCAN", "program": "dft", "energy_above_hull_meV_per_atom": 82, "magnetic_order": "none"}, "notes_on_the_results": {"notes": ["By Löwdin's projections in the DFT code, Au's d orbitals hold 9.62 electrons, and dxy + dx²−y² − (dxz + dyz)/2 − dz² is +0.19, with z along the axis of Vzz. These counts move charge from anions to cations, so they compare only between sites with like neighbours, and to about 0.03 electron. A positive imbalance makes Vzz more positive, but uneven p orbitals, which aren't counted, often outweigh it.", "The gradient at Au is less sure than the known error says. Those of linear gold(I) were 11 to 38% too small, and those of square-planar gold(III) up to 1.9 mm/s off, most of all where the measured one is near zero.", "The remaining notes are on the crystal's structure and ground state.", "In r²SCAN, a gap as narrow as this crystal's is often half the real one, or less."]}, "run_times": {"this_property": ["r²SCAN single point with electric field gradients (12 atoms, 144 k-points): 14 s on 4 vCPUs (Intel Xeon).", "r²SCAN single point (12 atoms, 144 k-points): 25 s on 4 vCPUs (AMD EPYC).", "Together these used 2.6 vCPU-minutes."]}}